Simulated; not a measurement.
{"property": "core-level binding energies and their shifts (XPS)", "surface": "bare W(110)", "species": "What this step leaves on the surface.", "step": "Dissociative adsorption, on bare W(110): SiMe₃(NMe₂) dissociates at its bond to NMe₂", "equation": "SiMe₃(NMe₂) → SiMe₃* + NMe₂*", "notation": "A star marks what is bound to the surface. Me is methyl and NMe₂ is dimethylamido.", "molecules": ["SiMe₃(NMe₂), (dimethylamino)trimethylsilane (DMATMS)"], "structure_from": "r²SCAN+rVV10 in our DFT code relaxed it, after a search with a learned potential. In that functional the step's energy is -2.57 eV, where a negative one is downhill. That doesn't show that the step occurs, and the product may have lower forms.", "series": ["Core levels after a step on several surfaces: SiMe₃(NMe₂) dissociates at its bond to NMe₂, changing the surface", "Core levels after a step on bare W(110): SiMe₃L dissociates at its bond to L, changing the ligand L"], "slab": "The slab was cut from the bulk crystal, with 4 atomic layers. The lowest 2 are held at the bulk's places. Here its cell has 64 W, Si, 5 C, 15 H and N in all, on 1.13 nm², which makes 0.88 of the added species per nm².", "definition": "A binding energy is the energy that takes one electron out of that atom's core shell, with the other electrons relaxed and the nuclei held, as in the main line of an X-ray photoelectron spectrum (XPS). It counts from the Fermi level. For a shift from a gas, the clean face's work function is added. A shift is this line less the other, so that a positive one is a higher binding energy. Its initial-state part is the change in the depth of the shell's Kohn–Sham level without a hole, and its final-state part is the rest, which is negative where the hole is better screened. Satellites, multiplets and vibrations are left out.", "method": "Plane-wave PAW DFT in VASP 6.6.1, in r²SCAN, RPBE and PBEsol, all on that one structure, with a cutoff of 450 eV, real-space projectors, Gaussian smearing of 0.15 eV, a Γ-centred 3×3 mesh, and the Coulomb kernel cut off across the vacuum. The PAW files are W_sv_GW, Si_GW, C, H and N_GW. Each energy is the difference of two self-consistent total energies, with and without the hole (ΔSCF). The hole is spherical and has no spin, and the rest of the core is frozen. The runs have no spin. The electron goes to the Fermi level. Our own classical correction, for a charge and its mirror image with the calculated dipole, takes out the repulsion of the hole's periodic images. Charges are Bader's, from critic2, and count the hole's own. They're only a rough guide to a shift, since a hole makes its atom's basin swell, and the border between two atoms of one element moves easily. So a species' gain of Bader electrons overstates what the hole draws from the slab, most of all where its atom is bonded to the surface. A bond here is a distance within about 0.4 Å of the sum of two covalent radii. For H that is 0.3 Å, so a line's fragment may be named without an H that bridges to the surface.", "scale": "The calculation gives only differences, so each functional is made to match one measured line of each element, which no shift depends on: Si 2p3/2 at 107.1 eV in SiH4 gas (our estimate from the 107.3 eV that Ozaki et al., 2016 give for Si 2p, which we take for the doublet's centre); N 1s at 405.52 eV in NH3 gas (as given by Jana and Herbert, 2023); C 1s at 290.84 eV in CH4 gas (as given by Wang and Chong, 2025); W 4f7/2 at 31.4 eV from the Fermi level in tungsten (as given by the X-Ray Data Booklet).", "known_errors": "Our lab check was on faces of metals, clean and with atoms or small molecules. r²SCAN missed 19 measured shifts of the substrate's own top atoms by 0.07 eV on average, or 20% of their mean size (RPBE by 0.06 eV and PBEsol by 0.06 eV), and by 0.1 at most, and had the right sign in 15 of the 15 of 0.2 eV or more. It missed 34 binding energies by 0.20 eV on average, or 0.05% (RPBE by 0.26 eV and PBEsol by 0.27 eV), and by 0.7 at most. In a change of those from one species or surface to another it missed by 0.29 eV, or 23% of the changes' mean size. That met our own marks. It had no case like this one, with such a species on this sort of substrate, so these values' errors may be larger. On the molecules by which we chose the PAW files, r²SCAN's shifts differed on average from those of all-electron PySCF, whose whole core relaxes, by 0.18 eV for Si (7%; 6 molecules; 0.11 eV in the final-state part alone), 0.04 eV for N (1%; 8 molecules; 0.02 eV in the final-state part alone), 0.05 eV for C (1%; 10 molecules; 0.03 eV in the final-state part alone) and 0.07 eV for W (1%; 4 molecules; 0.03 eV in the final-state part alone). In tests on Al, Cu or Ru, a line moved by 0.02 eV on average and 0.07 at most with the holes twice as far apart, at the same coverage (6 holes, in PBEsol); by 0.01 eV on average and 0.02 at most with a finer k-mesh (6 holes, in PBEsol); by 0.04 eV on average and 0.14 at most with a cutoff of 600 eV and exact projectors (6 holes, in r²SCAN). At the top of a tall species the holes' distance moved one by 0.11 eV. No thicker slab of a metal was tested. No shift of a surface species from a free molecule was checked against measurements, and such a one also has the error of the face's vacuum level. The lines are for this coverage, and include the field of the species in the other cells. In three PBEsol tests outside metals, a quarter of the coverage moved a line by 0.14 to 0.37 eV, or 14 to 27% of the species' change to the vacuum level. A line also depends on its structure: bonds 0.02 Å shorter moved one molecule's Hf 4f by 0.22 eV.", "substrate": {"about": "Its own lines are of a hole in a supercell of 64 atoms of the bulk crystal, at the slab's calculated lattice. The scales' crystals have lattices of their own, so even a pure metal's line can differ a little from the one that sets its scale.", "binding_energy_eV": {"W 4f7/2": {"r²SCAN": 31.39, "RPBE": 31.39, "PBEsol": 31.39}}, "clean_face's_work_function_eV": {"r²SCAN": 4.92, "RPBE": 4.68, "PBEsol": 4.92}, "work_function_with_the_species_in_r²SCAN_eV": 3.65}, "lines": [{"line": "Si 2p3/2", "atom": "Si1", "which_is": "Si in C3H9Si, bonded to 3 C, and to 3 W of the surface", "atoms_like_it_with_itself": 1, "bond_lengths_ang": {"C": [1.9, 1.92, 1.92], "surface W": [2.62, 2.76, 2.77]}, "height_over_the_clean_face's_outermost_heavy_atom_ang": 2.2, "binding_energy_eV": {"r²SCAN": 99.91, "RPBE": 99.94, "PBEsol": 99.98}, "shifts": [{"from": "free SiMe3(NMe2)'s Si bonded to N and 3 C", "eV": {"r²SCAN": -1.03, "RPBE": -1.16, "PBEsol": -0.96}, "initial-state_part_in_r²SCAN_eV": 1.72, "final-state_part_in_r²SCAN_eV": -2.75}], "in_r²SCAN": {"bader_charge_without_and_with_the_hole_e": [1.74, 0.88], "species'_gain_of_bader_electrons_with_the_hole": 0.9, "correction_for_the_hole's_images_already_included_eV": -0.01}}, {"line": "N 1s", "atom": "N2", "which_is": "N in C2H6N, bonded to 2 C, and to 2 W of the surface", "atoms_like_it_with_itself": 1, "bond_lengths_ang": {"C": [1.47, 1.47], "surface W": [2.21, 2.21]}, "height_over_the_clean_face's_outermost_heavy_atom_ang": 1.8, "binding_energy_eV": {"r²SCAN": 398.62, "RPBE": 398.68, "PBEsol": 398.83}, "shifts": [{"from": "free SiMe3(NMe2)'s N bonded to 2 C and Si", "eV": {"r²SCAN": -0.2, "RPBE": -0.33, "PBEsol": -0.14}, "initial-state_part_in_r²SCAN_eV": 2.72, "final-state_part_in_r²SCAN_eV": -2.92}], "in_r²SCAN": {"bader_charge_without_and_with_the_hole_e": [-1.23, -1.21], "species'_gain_of_bader_electrons_with_the_hole": 0.57, "correction_for_the_hole's_images_already_included_eV": -0.01}}, {"line": "C 1s", "atom": "C3", "which_is": "C in C3H9Si, bonded to 3 H and Si, and to W of the surface", "atoms_like_it_with_itself": 2, "bond_lengths_ang": {"H": [1.09, 1.09, 1.13], "Si": [1.92], "surface W": [2.64]}, "height_over_the_clean_face's_outermost_heavy_atom_ang": 2.7, "binding_energy_eV": {"r²SCAN": 283.95, "RPBE": 284.0, "PBEsol": 284.02}, "shifts": [{"from": "free SiMe3(NMe2)'s C bonded to 3 H and Si", "eV": {"r²SCAN": -0.8, "RPBE": -0.97, "PBEsol": -0.8}, "initial-state_part_in_r²SCAN_eV": 2.02, "final-state_part_in_r²SCAN_eV": -2.82}], "in_r²SCAN": {"bader_charge_without_and_with_the_hole_e": [-0.71, -1.41], "species'_gain_of_bader_electrons_with_the_hole": 0.6, "range_of_the_like_atoms'_initial-state_shifts_from_this_one_eV": [0.0, 0.07], "correction_for_the_hole's_images_already_included_eV": -0.02}}, {"line": "C 1s", "atom": "C4", "which_is": "C in C2H6N, bonded to 3 H and N", "atoms_like_it_with_itself": 2, "bond_lengths_ang": {"H": [1.1, 1.1, 1.1], "N": [1.47]}, "height_over_the_clean_face's_outermost_heavy_atom_ang": 2.7, "binding_energy_eV": {"r²SCAN": 285.32, "RPBE": 285.29, "PBEsol": 285.27}, "shifts": [{"from": "free SiMe3(NMe2)'s C bonded to 3 H and N", "eV": {"r²SCAN": -0.93, "RPBE": -1.11, "PBEsol": -0.96}, "initial-state_part_in_r²SCAN_eV": 1.75, "final-state_part_in_r²SCAN_eV": -2.68}], "in_r²SCAN": {"bader_charge_without_and_with_the_hole_e": [0.35, -0.75], "species'_gain_of_bader_electrons_with_the_hole": 0.55, "range_of_the_like_atoms'_initial-state_shifts_from_this_one_eV": [0.0, 0.1], "correction_for_the_hole's_images_already_included_eV": -0.01}}, {"line": "C 1s", "atom": "C5", "which_is": "C in C3H9Si, bonded to 3 H and Si", "atoms_like_it_with_itself": 1, "bond_lengths_ang": {"H": [1.09, 1.09, 1.1], "Si": [1.9]}, "height_over_the_clean_face's_outermost_heavy_atom_ang": 3.4, "binding_energy_eV": {"r²SCAN": 283.87, "RPBE": 283.91, "PBEsol": 283.91}, "shifts": [{"from": "free SiMe3(NMe2)'s C bonded to 3 H and Si", "eV": {"r²SCAN": -0.89, "RPBE": -1.06, "PBEsol": -0.91}, "initial-state_part_in_r²SCAN_eV": 1.48, "final-state_part_in_r²SCAN_eV": -2.37}], "in_r²SCAN": {"bader_charge_without_and_with_the_hole_e": [-0.72, -1.39], "species'_gain_of_bader_electrons_with_the_hole": 0.6, "correction_for_the_hole's_images_already_included_eV": -0.05}}, {"line": "W 4f7/2", "atom": "W6", "which_is": "surface W bonded to H and 10 W, and to C and Si of the species", "atoms_like_it_with_itself": 2, "bond_lengths_ang": {"H": [2.14], "W": "2.74 to 3.21", "species C": [2.65], "species Si": [2.77]}, "height_over_the_clean_face's_outermost_heavy_atom_ang": 0.1, "binding_energy_eV": {"r²SCAN": 31.32, "RPBE": 31.32, "PBEsol": 31.33}, "shifts": [{"from": "the substrate's own line", "eV": {"r²SCAN": -0.07, "RPBE": -0.07, "PBEsol": -0.06}, "initial-state_part_in_r²SCAN_eV": 0.08, "final-state_part_in_r²SCAN_eV": -0.15}], "in_r²SCAN": {"bader_charge_without_and_with_the_hole_e": [0.11, -0.48], "correction_for_the_hole's_images_already_included_eV": 0.0}}, {"line": "W 4f7/2", "atom": "W7", "which_is": "surface W bonded to 10 W, and to N of the species", "atoms_like_it_with_itself": 2, "bond_lengths_ang": {"W": "2.69 to 3.22", "species N": [2.21]}, "height_over_the_clean_face's_outermost_heavy_atom_ang": 0.1, "binding_energy_eV": {"r²SCAN": 31.21, "RPBE": 31.21, "PBEsol": 31.22}, "shifts": [{"from": "the substrate's own line", "eV": {"r²SCAN": -0.18, "RPBE": -0.18, "PBEsol": -0.17}, "initial-state_part_in_r²SCAN_eV": -0.03, "final-state_part_in_r²SCAN_eV": -0.15}], "in_r²SCAN": {"bader_charge_without_and_with_the_hole_e": [0.27, -0.3], "correction_for_the_hole's_images_already_included_eV": 0.0}}, {"line": "W 4f7/2", "atom": "W8", "which_is": "surface W bonded to 10 W, and to Si of the species", "atoms_like_it_with_itself": 1, "bond_lengths_ang": {"W": "2.67 to 3.19", "species Si": [2.62]}, "height_over_the_clean_face's_outermost_heavy_atom_ang": 0.0, "binding_energy_eV": {"r²SCAN": 31.03, "RPBE": 31.04, "PBEsol": 31.05}, "shifts": [{"from": "the substrate's own line", "eV": {"r²SCAN": -0.36, "RPBE": -0.35, "PBEsol": -0.34}, "initial-state_part_in_r²SCAN_eV": -0.23, "final-state_part_in_r²SCAN_eV": -0.13}], "in_r²SCAN": {"bader_charge_without_and_with_the_hole_e": [0.02, -0.61], "correction_for_the_hole's_images_already_included_eV": 0.0}}], "agreement_of_the_functionals": {"shifts_whose_sign_they_agree_on": 7, "shifts_whose_sign_they_disagree_on": 0, "other_shifts_within_0.1_eV_of_zero_in_one_or_more": 1, "their_mean_span": "0.12 eV, or 21% of the shifts' mean size"}, "clean_face's_top_atoms'_binding_energies_in_r²SCAN_eV": ["W bonded to 10 W, 0.0 Å deep: 31.16", "W bonded to 14 W, 2.2 Å deep: 31.40"], "structure": {"about": "In Å, with z along the outward normal. The atoms with lines are numbered, and the rest of the species and the slab's nearest atoms follow.", "cell_ang": [[10.951, 0.0, 0.0], [-3.65, 10.325, 0.0], [0.0, 0.0, 22.0]], "atoms": ["Si1 0.00 0.00 0.00", "N2 -5.27 0.79 -0.37", "C3 -0.04 -1.84 0.54", "C4 -5.24 1.95 0.54", "C5 -1.18 0.83 1.24", "W6 1.62 0.82 -2.09", "W7 -6.60 0.85 -2.14", "W8 -1.19 0.81 -2.19", "H -1.21 1.91 1.10", "H -2.19 0.44 1.12", "H -0.83 0.60 2.25", "H -0.92 -1.97 1.18", "H 0.87 -2.07 1.09", "H -0.12 -2.71 -0.17", "C 1.71 0.69 0.55", "H 2.52 1.00 -0.17", "H 2.20 -0.08 1.15", "H 1.53 1.59 1.14", "C -5.32 -0.38 0.52", "H -5.17 2.91 0.01", "H -4.38 1.89 1.22", "H -6.16 2.01 1.14", "H -5.36 -1.33 -0.03", "H -6.21 -0.33 1.16", "H -4.43 -0.44 1.15", "W -0.26 -1.78 -2.10", "W -3.91 0.78 -2.11", "W -5.73 -1.81 -2.23", "W -4.80 3.43 -2.23", "W -2.07 -0.48 -4.36", "W -5.71 2.09 -4.35", "W -0.23 2.10 -4.36", "W -2.06 3.38 -2.21", "W -7.54 3.41 -2.22", "W 2.50 2.09 -4.35", "W -2.97 5.96 -2.22", "W -7.56 -0.48 -4.36", "W 0.66 3.41 -2.21", "W 2.50 -1.79 -2.23", "W 0.66 -0.47 -4.35", "W -2.97 2.10 -4.37", "W -4.82 -0.47 -4.36", "W -3.00 -1.79 -2.22", "W -5.73 5.98 -2.21"]}, "run_times": ["the ground state of a slab in VASP, in PBEsol and then RPBE and then r²SCAN (86 atoms): 5,583 s on 16 vCPUs (AMD EPYC).", "a core hole of a slab in VASP, in PBEsol and then RPBE and then r²SCAN, 8 runs (86 atoms): 3,845 to 13,352 s each on 16 vCPUs (AMD EPYC, Intel Xeon)."]}